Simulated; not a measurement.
{"formula": "PdSe2", "space_group": "Pbca", "property": "the optical frequencies, with the atoms that move in each", "method": {"name": "lattice dynamics at Γ, starting from the crystal as relaxed in r²SCANh", "program": "our DFT code", "run_in": "r²SCANh", "as_run": ["Our DFT code calculated the vibrations at Γ by perturbation theory in r²SCANh, for the relaxed crystal. The force constants come from a coarser k-mesh than usual, and are corrected by the change that r²SCAN shows between the two."], "in_general": "The harmonic frequencies at the zone centre of the primitive cell are calculated in the ground state's own method and magnetic order, for a metal or an insulator. They leave out the longitudinal shift, anharmonicity and the rest of the zone, so they can't show that a crystal is stable. Against 15 or more crystals' measurements, r²SCAN's and HSE06's highest frequency was typically 2 or 3% off, more if soft. Our DFT code gives the force constants, or VASP the forces on displaced atoms, from which our own scripts take them. The scripts impose the crystal's symmetry and the acoustic sum rule, and find the modes."}, "notes": ["Our DFT code calculated the vibrations at Γ by perturbation theory in r²SCANh, for the relaxed crystal. The force constants come from a coarser k-mesh than usual, and are corrected by the change that r²SCAN shows between the two."], "caution": "Some of these results are doubtful; see the notes after them.", "structure": {"cell": {"a": 5.73, "b": 5.876, "c": 8.293}, "sites": [["Pd", "4a", 0, 0, 0], ["Se", "8c", 0.1106, 0.1185, 0.4127]], "relaxed_in": "r²SCANh", "starting_structure": "a measured one from the Crystallography Open Database"}, "values": {"lowest_optical_vibration_at_Γ_in_cm⁻¹": 16, "highest_vibration_at_Γ_without_the_longitudinal_shift_in_cm⁻¹": 278}, "notes_on_the_results": {"notes": ["Optical vibrations at Γ in cm⁻¹, each with the element that has the largest share of its kinetic energy: 16 (59% Se), 24 (59% Se), 38 (54% Pd), 85 (90% Pd), 86 (92% Pd), 101 (95% Se), 103 (97% Se), 124 (58% Se), 126 (54% Pd), 133 (59% Se), 135 (61% Se), 138 (56% Se), 139 (55% Se), 147 (100% Se), 149 (100% Se), 149 (100% Se), 150 (100% Se), 210 (100% Se), 211 (100% Se), 213 (63% Pd), 214 (62% Pd), 225 (66% Pd), 226 (65% Pd), 226 (100% Se), 227 (100% Se), 253 (58% Pd), 255 (58% Pd), 258 (57% Pd), 258 (57% Pd), 266 (100% Se), 267 (100% Se), 278 (100% Se), 278 (100% Se). In a polar crystal these are the transverse frequencies.", "The lowest frequency is too near zero to tell whether the crystal would distort, since for such a vibration a real one under 20 cm⁻¹ can't be told from an imaginary one.", "Each element's frequency in cm⁻¹, if one of its atoms moved in every primitive cell, all in step, with the other atoms held, as a root mean square over sites and directions: Pd 167 and Se 187. The root mean square of all the frequencies at Γ, with the three acoustic ones as zero, is 181 cm⁻¹."], "on_the_method": {"caveats": ["The lowest frequency is too near zero to tell whether the crystal would distort, since for such a vibration a real one under 20 cm⁻¹ can't be told from an imaginary one."]}}, "run_times": {"this_calculation": ["Our DFT code, r²SCANh DFPT Γ-point phonons with their ground state (12 atoms, 18 k-points): 10 min on 16 vCPUs (Intel Xeon).", "Our DFT code, r²SCAN DFPT Γ-point phonons with their ground state, 2 runs (12 atoms): 1.8 min (18 k-points) and 9.1 min (90 k-points) on 16 vCPUs (Intel Xeon).", "Together these used 5.7 vCPU-hours."]}}